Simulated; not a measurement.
{"formula": "AgTaO3", "space_group": "R3c", "property": "Seebeck coefficient against doping and temperature", "of": {"carriers": "holes"}, "method": {"name": "Boltzmann equation at a constant relaxation time, on r²SCAN's bands with spin–orbit coupling", "program": "The DFT code and BoltzTraP2 26.3.1", "known_error": "In our only tests with gaps over 1 eV in r²SCAN, on three oxides and TiCoSb, whose gaps reach 2.2 eV, it fell short of all 14 measured coefficients, typically by a third."}, "notes": ["BoltzTraP2 interpolated the bands from 396 k-points that symmetry leaves distinct, and misses further points near the edges by about 1 meV.", "Each mass is that of one parabolic band with as many holes and the same conductivity or Seebeck coefficient.", "The values without an axis are for grains of all orientations side by side.", "While one sign of carrier conducts, the coefficient depends on how the relaxation time changes with energy, and not on its length. The second set of values has scattering in proportion to the density of states, which in doped crystals missed measurements by more, nearly always falling short, and sometimes had the wrong sign.", "Doping only moves the Fermi level in the static crystal's bands, which is crude at 10²¹ per cm³. Phonon drag and polarons are left out, and whether the crystal can be so doped or so heated isn't calculated.", "The remaining notes are on the crystal's structure and ground state.", "The crystal's structure is within 0.1 Å of space group R-3c.", "r²SCAN puts Cu's and Ag's filled d levels too high, so such a compound's gap is typically 0.8 to 1.5 eV too narrow, and can close."], "caution": "Some of these results are doubtful; see the notes after them.", "structure": {"cell": {"a": 5.522, "c": 13.766}, "sites": [["Ag", "6a", 0, 0, 0], ["Ta", "6a", 0, 0, 0.2511], ["O", "18b", -0.0006, 0.4417, 0.4982]], "relaxed_in": "r²SCAN", "starting_structure": "a measured one from the Crystallography Open Database"}, "values": {"net_doping_per_cm3": [1e+18, 1e+19, 1e+20, 1e+21], "seebeck_coefficient_microvolt_per_K": {"300 K": [770, 571, 374, 182], "600 K": [842, 644, 445, 248], "900 K": [886, 688, 489, 292]}, "seebeck_coefficient_with_scattering_by_density_of_states_microvolt_per_K": {"300 K": [701, 503, 307, 126], "600 K": [793, 595, 397, 202], "900 K": [847, 648, 450, 254]}, "seebeck_coefficient_by_axis_microvolt_per_K": {"a": {"300 K": [766, 567, 370, 177], "600 K": [836, 638, 439, 242], "900 K": [878, 680, 482, 284]}, "c": {"300 K": [787, 588, 391, 203], "600 K": [862, 664, 466, 269], "900 K": [908, 710, 512, 314]}}, "conductivity_over_relaxation_time_1e18_per_ohm_m_s": {"300 K": [0.009, 0.09, 0.89, 8.1], "600 K": [0.0052, 0.052, 0.52, 4.9], "900 K": [0.0035, 0.035, 0.35, 3.4]}, "conductivity_over_relaxation_time_by_axis_1e18_per_ohm_m_s": {"a": {"300 K": [0.011, 0.11, 1.1, 9.7], "600 K": [0.0061, 0.061, 0.6, 5.6], "900 K": [0.004, 0.04, 0.4, 3.8]}, "c": {"300 K": [0.0052, 0.052, 0.52, 4.9], "600 K": [0.0035, 0.035, 0.35, 3.4], "900 K": [0.0026, 0.026, 0.26, 2.6]}}, "fermi_level_below_the_valence_band_top_eV": {"300 K": [-0.17, -0.11, -0.05, 0.02], "600 K": [-0.41, -0.29, -0.17, -0.05], "900 K": [-0.67, -0.49, -0.31, -0.13]}, "conductivity_mass_in_electron_masses": {"300 K": [3.1, 3.1, 3.2, 3.5], "600 K": [5.4, 5.4, 5.4, 5.8], "900 K": [8.0, 8.0, 8.0, 8.4]}, "seebeck_mass_in_electron_masses": {"300 K": [8.5, 8.5, 8.5, 8.2], "600 K": [7.4, 7.4, 7.4, 7.2], "900 K": [7.0, 7.0, 7.0, 6.9]}, "highest_power_factor_over_relaxation_time_1e10_W_per_m_K2_s": {"300 K": 27, "600 K": 30, "900 K": 29}, "doping_at_that_power_factor_per_cm3": {"300 K": 1e+21, "600 K": 1e+21, "900 K": 1e+21}, "seebeck_coefficient_at_that_power_factor_microvolt_per_K": {"300 K": 182, "600 K": 248, "900 K": 292}, "gap_of_these_bands_eV": 2.28}, "ground_state": {"method": "r²SCAN", "program": "dft", "energy_above_hull_meV_per_atom": 0, "magnetic_order": "none"}, "notes_on_the_results": {"notes": ["The bands have a gap of 2.28 eV, against a gap of 2.34 eV without spin–orbit coupling.", "Within 0.3 eV of their top, the valence bands have maxima at a point near k = (0, 0.52, 0.01) (6 valleys), at the zone-boundary point k = (0, 0.5, 1) (3 valleys, 0.01 eV lower), at the zone-boundary point k = (0.5, 0, 0.5) (3 valleys, in one spin–orbit branch, 0.07 eV lower), at a point near k = (0, 0, 0.89) (2 valleys, 0.17 eV lower) and further off at other points. Here k is in the reciprocal axes of the conventional cell. Valleys with a barrier of under 15 meV between them count as one. Where the coupling parts the spins, a valley that is named for a point may lie beside it.", "The highest power factor is sought among the dopings of 10¹⁷ to 10²¹ per cm³ that give the coefficient the carriers' own sign, and leave the Fermi level within 0.5 eV of the gap. At 300, 600 and 900 K it is still rising at one of those limits."]}, "run_times": {"this_property": ["r²SCAN+SOC single point with band energies, 3 runs (10 atoms, 4×4×4 k-mesh): from 10 s (bands at 44 k-points) to 27 s (bands at 185 k-points) on 16 vCPUs (AMD EPYC), summing to 62 s.", "BoltzTraP2, band interpolation and Boltzmann transport (10 atoms, 24 bands, 396 irreducible k-points): 15 s on 4 vCPUs (Intel Xeon).", "BoltzTraP2, band interpolation and search for valleys (10 atoms, 24 bands, 396 irreducible k-points): 5 s on 4 vCPUs (Intel Xeon).", "Together these used 18 vCPU-minutes."]}}